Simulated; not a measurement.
{"formula": "LiCeIn2Cl6", "space_group": "C2/m", "property": "refractive index and optical absorption", "method": {"name": "r²SCAN+U by independent particles, moved to HSE06's gap, without excitons, local fields, phonons or spin–orbit coupling", "program": "dft", "known_error": "We have no test on magnets, and in our tests on 54 other crystals with direct gaps over 1.2 eV, it missed the refractive index measured below the gap by 3% on average."}, "notes": ["In a magnet one shift for all transitions is crude, and those within an ion's own shell, which colour many such crystals, are missing. r²SCAN+U misplaces the f levels of Ce, so the transitions from or to them are unreliable.", "Spin–orbit coupling, which is left out, splits a partly filled f shell, and may change the gap and this spectrum markedly.", "The onsets share the error of HSE06's gap. We have no test on such magnets, and in our tests on 44 magnetic insulators of 3d metals HSE06 missed the measured gap by 0.7 eV on average.", "Coordinates of k are in the reciprocal axes of the conventional cell.", "The remaining notes are on the crystal's structure and ground state.", "In our tests on UO₂, CeO₂ and CeF₃, the gap in r²SCAN+U was about 1 to 3 eV too narrow (against the measured gaps in Chen and Kaltsoyannis, J. Phys. Chem. C 126, 11426, 2022; Lukens et al., Chemical Science, 2023; and Itoh et al., Journal of Luminescence, 2009).", "r²SCAN+U can choose the wrong magnetic order, or give one to a crystal that really has none."], "caution": "The crystal's structure or ground state is in some doubt; see the notes after the results.", "values": {"refractive_index_at_long_wavelengths": 1.83, "electronic_permittivity": 3.36, "refractive_index_at_589_nm": 1.87, "refractive_index_at_589_nm_by_polarisation": {"along b": 1.86, "at 8° from a": 1.87, "nearly perpendicular to the ab plane": 1.88}, "birefringence_at_long_wavelengths": 0.022, "birefringence_at_589_nm": 0.023, "abbe_number": 32, "onset_of_direct_absorption_at_1_per_μm_eV": 5.06, "onset_above_band_gap_eV": 1.13, "onset_of_direct_absorption_at_10_per_μm_eV": 5.84, "direct_absorption_at_589_nm_per_μm": 0, "efficiency_of_an_ideal_solar_cell_0.5_μm_thick_by_direct_absorption_percent": 0.0}, "structure": {"cell": {"a": 12.562, "b": 7.315, "c": 7.562, "beta": 125.35}, "sites": [["Li", "2a", 0, 0, 0], ["Ce", "2d", 0, 0.5, 0.5], ["In", "4i", 0.2615, 0, 0.7887], ["Cl", "4i", 0.2393, 0, 0.3264], ["Cl", "8j", 0.0531, 0.2451, 0.8119]], "relaxed_in": "r²SCAN+U (U = 1 eV on Ce)", "starting_structure": "a calculated one from the Alexandria database"}, "ground_state": {"method": "r²SCAN+U", "program": "dft", "energy_above_hull_meV_per_atom": 44, "magnetic_order": "ferromagnetic", "kind_of_order_is_decided_in_this_method": false}, "notes_on_the_results": {"notes": ["Every transition is moved up by 1.88 eV, which makes the least direct gap 4.01 eV, as in HSE06. The band gap in HSE06 is 3.93 eV, and without phonons nothing is absorbed between the two.", "The transition across r²SCAN+U's least direct gap, at the zone-boundary point k = (0, 0, 0.5), is forbidden or nearly so: its Kane energy 2|p|²/m is under 0.01 eV. The first transition at that point whose mean Kane energy is 1 eV or more lies 2.30 eV higher.", "Direct absorption that is under 1 per μm, but can still matter in a thick piece, begins at the least direct gap of 4.01 eV.", "The polarisations' onsets lie close together: their spread, from where one reaches 1 per μm to where all do, is 0.05 eV.", "Up to 11 eV, the mean ε₂, smoothed by 0.1 eV, has peaks of 3.8 at 6.4 eV, 7.2 at 7.8 eV and 4.3 at 10.6 eV.", "The remaining notes are on the crystal's structure and ground state.", "The magnetic order is undecided, since the lowest states are too close to rank with confidence. The spins lie 7.3 Å or more apart and hardly couple, so they would be paramagnetic at all but the lowest temperatures."]}, "run_times": {"this_property": ["HSE06 single point with band energies (10 atoms, 3×3×3 k-mesh, bands at 5 k-points, spin-polarised): 3.8 min on 16 vCPUs (Intel Xeon).", "r²SCAN+U single point with independent-particle optics, 2 runs (10 atoms, 144 k-points, spin-polarised): 76 s (1 k-point for the optics, 31 empty bands) and 11 min (63 empty bands, k·p interpolation between the k-points) on 16 vCPUs (Intel Xeon).", "Together these used 4.4 vCPU-hours."]}}